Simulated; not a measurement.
{"formula": "SiSe2", "space_group": "P2_1/c", "property": "large polarons", "method": {"name": "r²SCAN+rVV10, by Fröhlich's model and Feynman's solution of it, from the band masses, the Born charges and the vibrations at Γ, with the response to a field in r²SCAN", "program": "dft", "known_error": "In our tests on six simple semiconductors and halides, the electrons' coupling lay within 20% of the value that follows from measurements in five (listed by Devreese, arXiv:cond-mat/0004497) and was half of it in CuCl (whose measured phonon we took from memory), and holes, edges of d or f bands and compounds of Pb, Bi or Po weren't tested."}, "notes": ["Spin–orbit coupling is left out. Where an edge is made of the levels of Se, other than s levels, it can change that carrier's mass severalfold, and the other values change with the mass.", "Masses are in electron masses, at the polar phonons' energy from each band edge, and α is the Fröhlich coupling. The model leaves out short-range forces, which can trap a carrier whatever its α.", "Here k is in the reciprocal vectors of the cell that is given.", "The remaining notes are on the crystal's structure and ground state.", "A crystal with this formula and space group has been made, but this one began from another, predicted structure, and needn't have the same arrangement of atoms.", "The gap in r²SCAN+rVV10 is typically 20 to 30% too narrow, by our tests."], "values": {"electron_frohlich_coupling": 0.499, "electron_polaron_binding_meV": 23, "electron_polaron_mass_m_e": 0.69, "hole_frohlich_coupling": 0.714, "hole_polaron_binding_meV": 33, "hole_polaron_mass_m_e": 1.7, "mean_longitudinal_polar_phonon_meV": 46}, "structure": {"cell": {"a": 6.453, "b": 8.231, "c": 6.161, "beta": 102.83}, "sites": [["Si", "4e", 0.1232, 0.1351, 0.1182], ["Se", "4e", 0.236, 0.6093, 0.509], ["Se", "4e", 0.2567, 0.1354, 0.4944]], "relaxed_in": "r²SCAN+rVV10", "starting_structure": "a guess, made by putting other elements into another crystal's structure, and relaxing or resizing it with learned potentials"}, "ground_state": {"method": "r²SCAN+rVV10", "program": "dft", "energy_above_hull_meV_per_atom": 0, "magnetic_order": "none"}, "notes_on_the_results": {"notes": ["ε∞ is 5.28 and ε₀ is 6.56, and 1/ε∞ − 1/ε₀, as a mean over directions, is 0.0354. The longitudinal polar modes that screen most lie between 27 and 61 meV.", "Electrons, at a point near k = (0.46, 0.01, −0.3): the conductivity mass is 0.63, and α uses ⟨√m⟩² = 0.63. Summed over the polar modes, α is 0.50, and with a mean phonon of 46 meV the length √(ħ/2mω) is 11.5 Å. The polaron is bound by 23.2 meV, and its mass is 0.69.", "Holes, at a point near k = (0.34, 0.38, 0.38): the conductivity mass is 1.5, and α uses ⟨√m⟩² = 1.4. Summed over the polar modes, α is 0.71, and with a mean phonon of 46 meV the length √(ħ/2mω) is 7.8 Å. The polaron is bound by 33.3 meV, and its mass is 1.7. By direction and band, the masses run from about 0.79 to 2.4 or more, so one mass stands for them only roughly. Another valley at Γ, 0.12 eV further from the gap, is left out.", "Each band within 0.12 eV of an edge is calculated out to 0.4 Å⁻¹ from it, and interpolated smoothly between the calculated directions. The conductivity mass is from the carriers' mean squared speed in those bands, by Boltzmann's weights. Their kT is set to two fifths of the phonons' energy, so that a parabolic band's current would be carried at that energy.", "For the coupling and the range of masses, a band is taken as a parabola in each direction, which understates α and the polaron's mass where it flattens further out. Where it doesn't reach the phonons' energy, the parabola is fitted where it comes nearest to that, and is rough. In the coupling, a split-off band counts by its Boltzmann factor at 300 K, or is left out if it's over 0.04 eV away and flat in some direction. A polaron's mass is the conductivity mass times the factor that Feynman's whole solution gives for the ellipsoid that best fits its band."]}, "run_times": {"this_property": ["r²SCAN+rVV10 finite-difference Γ-point phonons with their ground state (12 atoms, 60 k-points): 89 s on 16 vCPUs (AMD EPYC).", "r²SCAN DFPT permittivity and Born charges with their ground state (12 atoms, 60 k-points, further k-points of its own for the field's response): 44 s on 16 vCPUs (AMD EPYC).", "r²SCAN+rVV10 single point with band energies, 2 runs (12 atoms, 36 k-points, bands at 393 k-points): 21 to 26 s each on 16 vCPUs (AMD EPYC).", "r²SCAN+rVV10 single point with band energies, 5 runs (12 atoms, 36 k-points): from 8 s (bands at 1 k-point) to 14 s (bands at 22 k-points) on 4 vCPUs (AMD EPYC), summing to 56 s.", "Together these used 52 vCPU-minutes."]}}